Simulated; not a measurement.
{"step": "Ti(NH2)CpCl2* → Ti(NH2)CpCl* + Cl*", "abbreviations": {"Cp": "cyclopentadienyl, C5H5"}, "face": "TiN(100)", "about": "Part of a network of reactions for the thermal atomic layer deposition of TiN on itself. The slab was cut from the crystal at rev-vdW-DF2's lattice (a = 4.230 Å), and is 6.4 Å thick, with its lowest 50% of atoms held and N and Ti outermost. In rev-vdW-DF2 it had the lowest surface energy of 6 endings with the film's own formula, of 6 low-index faces that aren't polar, each in its smallest cell. In rev-vdW-DF2's tests of this slab with Cl, CO and an adatom, a finer k-mesh than the energies' moved an energy of adsorption by up to 0.03 eV (1.4%), a wider cell (where the site was the same) by 0.010 eV (0.5%), and more held layers by 0.12 eV (6.2%), where the percentages are of those energies' mean size. Its low work function can bring the program's warning of density in the vacuum, but 7.5 Å more vacuum moved the energies of NH₃, NH₂ and Br by under 0.001 eV (0.1% of their binding). Vibrations are taken on a rigid slab, so by the reduced mass the stretch of a bond to one of its N, other than H's, can be a quarter or more too low.", "method": "Plane-wave PAW DFT in our DFT code. rev-vdW-DF2 made the structures and vibrations, from starts that learned potentials proposed, and r²SCAN+rVV10, optB88-vdW and RPBE are single points on those structures. optB88-vdW is close kin to rev-vdW-DF2, so their agreement shows little, and RPBE has no dispersion, so it binds large fragments too weakly. A star marks what is adsorbed. Each fragment is alone in its cell on a clean face, where a film that grows is crowded and rough. Energies are electronic, with no zero-point energy unless they say so. The slab is Ti48N48, with its lowest 48 atoms held, in a cell of 1.07 nm² by 25 Å, with a dipole correction. Its k-mesh is 2×2 shifted for structures and 3×3 for energies, which are extrapolated from a Gaussian smearing of 0.2 eV. Each energy had a search for lower electronic states. rev-vdW-DF2's also tested for a magnet, and the other methods have spin only where it found one. Wavenumbers are with the slab held still, so by the reduced mass the stretch of a bond to one of its atoms is too low, by up to about half where that atom is much the lighter. Reactants and products are each at their lowest found, and apart, from runs that aren't among those timed here. Atoms count as bonded within 1.22 times the sum of their covalent radii plus 0.1 Å, and hollows of different stacking aren't told apart.", "search": "The learned potential PET-MAD began 18 scans and 40 guesses with the bonds half made, and refined the lowest, which it also tried at 24 other places. Another learned potential climbed from 32 copies of the lowest tops. DFT tried 2 of the lowest paths, and a lower one may exist. Moves between sites and conformers are taken to be faster than the step. One calculator jumped between all these structures, which is the likely cause of any warning on its trajectory's energy.", "known_errors": ["Against 15 barriers of small molecules on Ru, Rh, Ir and NiAl, derived from measurements (three are those of functionals that match molecular beams, one of them RPBE), the mean absolute error was 0.41 eV (46% of the mean size) in rev-vdW-DF2, 0.50 (55%) in r²SCAN+rVV10, 0.35 (39%) in optB88-vdW and 0.16 (18%) in RPBE. On average rev-vdW-DF2 put the 7 from the gas 0.56 eV (77%) too low, the 5 splittings on the surface 0.29 eV (31%) too low and the 3 recombinations 0.28 eV (22%) too high. In rev-vdW-DF2, 29 differences between them of over 0.2 eV (0.87 on average) were 58% off, and 86% had the right sign. So rev-vdW-DF2 missed our pass mark (0.2 eV and 25%, with differences under 50% off and 85% right in sign). RPBE met it. Trends between faces are barely tested. No measured case had a halogen, a precursor or a large ligand, or was on Mo or a silicide.", "In all 26 whole reactions that were checked against tabulated enthalpies (of metal halides, carbonyls and RuO₄), all four methods put the way from the gaseous precursor to the film too far uphill, by a mean 1.6 to 1.9 eV a molecule (47% to 57% of the mean size). Their spread doesn't show this error, and how it's shared among the steps is unknown.", "A random 162 steps were searched again on PET-MAD alone, about three times as hard and from another seed. In rev-vdW-DF2 its top was over 0.1 eV lower (about 14% of a typical barrier) in 24, and that much higher in 11. Only 10 of the lower ones were converged saddles that lead to the products, and those were at most 0.5 eV lower.", "As a test of the program alone, VASP made r²SCAN+rVV10 single points on the same structures for 1099 steps of smaller fragments without spin. Its barriers differed from our DFT code's by a mean 0.004 eV (0.6% of their mean size), and by at most 0.03."], "outcome": "The top is a saddle that was converged on DFT's forces, with a negative curvature along its mode. DFT relaxations from its two sides gave the structures before and after it. Those could stop at 0.05 eV/Å, so either may be a shelf and no true minimum.", "top_above_the_reactants_eV": {"rev-vdW-DF2": 0.15, "r²SCAN+rVV10": 0.15, "optB88-vdW": 0.15, "RPBE": 0.12, "range": "0.03 eV, 21% of their mean size (0.00 eV without RPBE)"}, "reaction_energy_eV": {"rev-vdW-DF2": -0.17, "r²SCAN+rVV10": -0.21, "optB88-vdW": -0.18, "RPBE": -0.43, "range": "0.26 eV, 105% of their mean size (0.04 eV without RPBE)", "signs": "agree"}, "rates": {"about": "By transition-state theory, at kT/h over the highest in free energy of the top and the two sides, with no tunnelling, diffusion or count of equivalent paths. Where two fragments meet, a constant is per site, and is to be multiplied by both coverages. The adsorbate's atoms vibrate harmonically on a rigid slab, with imaginary modes and those under 50 cm⁻¹ raised to that, which understates the entropy of what is loosely bound.", "°C": [200, 300, 400], "forward": {"rev-vdW-DF2_zero_point_change_to_the_top_eV": -0.02, "rev-vdW-DF2_prefactor_over_the_top_at_300_°C_per_s": "3.7e+12", "log10_rate_constant_per_s": {"rev-vdW-DF2": [11.1, 11.4, 11.6], "r²SCAN+rVV10": [11.1, 11.4, 11.6], "optB88-vdW": [11.2, 11.5, 11.6], "RPBE": [11.4, 11.7, 11.8], "range": [0.3, 0.3, 0.2], "range_without_RPBE": [0.1, 0.1, 0.0]}}, "backward": {"rev-vdW-DF2_zero_point_change_to_the_top_eV": 0.03, "rev-vdW-DF2_prefactor_over_the_top_at_300_°C_per_s": "5.4e+11", "log10_rate_constant_per_s": {"rev-vdW-DF2": [8.0, 8.7, 9.1], "r²SCAN+rVV10": [7.6, 8.3, 8.8], "optB88-vdW": [8.0, 8.6, 9.1], "RPBE": [5.5, 6.6, 7.3], "range": [2.5, 2.1, 1.8], "range_without_RPBE": [0.4, 0.4, 0.3]}}}, "in_rev-vdW-DF2": {"apart": {"Ti(NH2)CpCl2*": "Ti to 1 N and 4 Ti; Cl to 1 Ti (×2); N to 1 Ti", "Ti(NH2)CpCl*": "Ti to 1 N and 4 Ti; Cl to 1 Ti; N to 1 Ti", "Cl*": "Cl to 1 Ti"}, "along_the_path": {"before": {"eV_against_the_top_on_the_structures_mesh": -0.16, "parting_Ti1–Cl13_Å": 2.59, "bonded": "Ti to 1 N and 4 Ti; Cl to 1 Ti (×2); N to 1 Ti"}, "top": {"eV_against_the_top_on_the_structures_mesh": 0.0, "parting_Ti1–Cl13_Å": 3.28, "bonded": "Ti to 1 N and 4 Ti; Cl to 1 Ti (×2); N to 1 Ti"}, "after": {"eV_against_the_top_on_the_structures_mesh": -0.47, "parting_Ti1–Cl13_Å": 4.85, "bonded": "Ti to 1 N and 4 Ti; Cl to 1 Ti (×2); N to 1 Ti"}}, "at_the_top": {"bonds_to_the_slab_Å": {"Ti1–N(s)": [2.05], "Ti1–Ti(s)": [2.97, 3.09, 3.1, 3.2], "Cl12–Ti(s)": [2.53], "Cl13–Ti(s)": [2.57], "N14–Ti(s)": [2.11]}, "own_bonds_Å": {"Ti1–C2": 2.39, "Ti1–C4": 2.37, "C2–C4": 1.42, "Ti1–C6": 2.39, "C4–C6": 1.43, "Ti1–C8": 2.43, "C6–C8": 1.42, "Ti1–C10": 2.43, "C2–C10": 1.42, "C8–C10": 1.42, "Ti1–Cl12": 2.39, "Ti1–N14": 2.08}, "bader_charge_e": -0.73, "bader_charges_e": {"Ti1": 1.66, "C2": -0.13, "C4": -0.14, "C6": -0.25, "C8": -0.11, "C10": -0.12, "Cl12": -0.67, "Cl13": -0.71, "N14": -1.22}, "work_function_eV": {"clean": 3.17, "with_it": 3.61}, "d_band_centre_of_the_bonded_atoms_when_clean_eV": 0.79, "largest_move_of_a_slab_atom_Å": 0.19, "wavenumbers_cm-1": "55i 76 83 93 98 113 150 174 178 196 207 252 265 288 320 353 417 485 530 591 595 683 705 788 805 818 829 843 890 909 997 1008 1047 1054 1125 1240 1355 1365 1420 1425 1484 3040 3121 3137 3155 3173 3366 3471", "structure_Å": "Ti1 0.00 0.00 2.17; C2 1.15 -0.51 4.20; H3 1.66 0.31 4.70; C4 1.71 -1.30 3.16; H5 2.72 -1.22 2.77; C6 0.71 -2.21 2.72; H7 0.86 -3.07 2.06; C8 -0.46 -1.98 3.49; H9 -1.40 -2.52 3.39; C10 -0.19 -0.93 4.40; H11 -0.89 -0.49 5.10; Cl12 -0.34 2.34 2.52; Cl13 2.94 1.44 2.32; N14 -2.07 -0.14 2.10; H15 -2.49 0.76 2.36; H16 -2.55 -0.87 2.63; Ti(s) -0.30 2.19 0.00; Ti(s) 2.29 0.54 0.00; Ti(s) -1.99 -0.35 0.00; Ti(s) 0.55 -2.06 -0.07; N(s) 0.14 0.08 0.12"}}, "run_times": ["a search for a fragment's poses with the learned potential PET-MAD (112 atoms): 765 s on 16 vCPUs (AMD EPYC).", "a search for a step's saddles with the learned potential PET-MAD (112 atoms): 949 s on 16 vCPUs (AMD EPYC).", "rev-vdW-DF2 search for a saddle and its ends in our DFT code, with the learned potential PET-MAD choosing the steps (112 atoms): 774 s on 16 vCPUs (Intel Xeon).", "rev-vdW-DF2 relaxation of a slab in our DFT code (96 atoms): 72 s on 16 vCPUs (Intel Xeon).", "rev-vdW-DF2 single point on a slab in our DFT code, with a search for lower electronic states, 3 runs (96 to 112 atoms): 53 to 339 s each on 16 vCPUs (AMD EPYC, Intel Xeon).", "r²SCAN+rVV10 single point on a slab in our DFT code, with a search for lower electronic states, 2 runs (96 to 112 atoms): 141 to 190 s each on 16 vCPUs (AMD EPYC).", "optB88-vdW single point on a slab in our DFT code, with a search for lower electronic states, 2 runs (96 to 112 atoms): 53 to 75 s each on 16 vCPUs (AMD EPYC).", "RPBE single point on a slab in our DFT code, with a search for lower electronic states, 2 runs (96 to 112 atoms): 50 to 125 s each on 16 vCPUs (AMD EPYC, Intel Xeon).", "searches for saddles and their ends with a learned potential, and not DFT (112 atoms): 22 s on one shared H100.", "rev-vdW-DF2 force constants of an adsorbate by finite differences in our DFT code, 3 runs (112 atoms): 871 to 1,362 s each on 16 vCPUs (Intel Xeon)."]}